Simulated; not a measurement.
{"formula": "Ti4Rh3", "space_group": "R-3", "property": "orbital make-up of the electronic states", "method": {"name": "r²SCAN, with Löwdin's projections of the states", "program": "our DFT code", "known_error": "In our tests on 61 crystals, our DFT code and VASP agreed within 0.05 eV on a centre and 1 point on a share nine times in ten, but another choice of orbitals often changes a share by 10 to 60% of itself, and typically moves a centre by 0.1 eV, or by 0.3 for an early metal's d and 0.7 for a metal's p."}, "notes": ["Our DFT code projects the states on free atoms' orbitals, made orthogonal by Löwdin's method, and our own script averages over energy, so counts and shares are approximate.", "A shell's centre is the mean energy of the middle 80% of its filled states, over all its element's atoms, and its marks are the means around their 10% and 90% points. Its count includes its share of the bonds, so a formally empty shell has one too.", "Energies are from the Fermi level, and states are counted down to −12 eV, or −17 for Ti 3d. A shell may have gaps between its marks, so its centre is a mean and needn't be a level. Weight in a distant band can pull a mark far out, and the centre too.", "Densities of states are of both spins, and are converged to about 5%, except beside narrow peaks and in dips. Those at the Fermi level are averaged over about 0.1 eV, so beside a steep edge they take in its tail.", "The rest of the states lies in shells that aren't named, such as most elements' outer s, or in no orbital, as between the atoms. Most metals' empty p shells aren't projected on, so their neighbours' counts and shares take in part of that weight."], "structure": {"cell": {"a": 11.589, "c": 5.351}, "sites": [["Ti", "3a", 0, 0, 0], ["Ti", "3b", 0, 0, 0.5], ["Ti", "18f", 0.0481, 0.2384, 0.1645], ["Rh", "18f", 0.0474, 0.2382, 0.6663]], "relaxed_in": "r²SCAN", "starting_structure": "a calculated one from the Alexandria database"}, "values": {"filled_shells": {"Ti 3d": {"electrons_per_atom": 2.8, "centre_eV": -2.29, "lower_mark_eV": -4.7, "upper_mark_eV": -0.3}, "Rh 4d": {"electrons_per_atom": 8.3, "centre_eV": -3.66, "lower_mark_eV": -4.9, "upper_mark_eV": -2.1}}, "states_at_the_fermi_level_per_eV_per_atom": 0.9, "mean_states_per_eV_per_atom_in_ranges_from_the_fermi_level": {"−1.5 to 0 eV": 0.62, "−0.3 to 0 eV": 0.79, "0 to 0.3 eV": 1.13, "0 to 1.5 eV": 1.61}, "shares_at_the_fermi_level_percent": {"Ti 3d": 59, "Rh 4d": 31, "the rest": 10}, "states_at_the_fermi_level_per_eV_per_atom_of_its_element": {"Ti 3d": 0.92, "Rh 4d": 0.64}}, "ground_state": {"method": "r²SCAN", "program": "our DFT code", "energy_above_hull_meV_per_atom": 37, "magnetic_order": "none"}, "notes_on_the_results": {"notes": ["Within 1.5 eV of the Fermi level the density of states, per eV and atom and averaged over about 0.1 eV, is highest (2.03) at +0.65 eV. Within 1.5 eV of the Fermi level it is lowest (0.31) at −1.00 eV."]}, "run_times": {"this_property": ["Our DFT code, r²SCAN single point with density of states (14 atoms, 8×8×8 k-mesh, 14×14×14 k-mesh for the density of states): 61 s on 16 vCPUs (AMD EPYC)."]}}